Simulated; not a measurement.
{"formula": "ZnF2", "space_group": "P4_2/mnm", "property": "lattice thermal conductivity", "of": {"temperature_K": 600}, "method": {"name": "the phonons' Boltzmann equation with three-phonon, four-phonon and isotope scattering, and wave-like tunnelling between branches, on forces from r²SCAN", "program": "The DFT code, phono3py 4.13 and FourPhonon 1.3, with our own scripts for the force constants", "known_error": "In our tests near 300 K, some in PBEsol, crystals that were too anharmonic for this method or had imaginary modes came out at 0.3 to 4 times the measured value."}, "notes": ["Wavevectors q are in the reciprocal axes of the conventional cell.", "The remaining notes are on the crystal's structure and ground state.", "The gap of a halide in r²SCAN is typically 25 to 35% too narrow, by our tests."], "caution": "Some of these results are doubtful; see the notes after them.", "values": {"conductivity_W_per_m_K": null}, "structure": {"cell": {"a": 4.703, "c": 3.127}, "sites": [["Zn", "2a", 0, 0, 0], ["F", "4f", 0.3032, 0.3032, 0]], "relaxed_in": "r²SCAN", "starting_structure": "a measured one from the Crystallography Open Database"}, "ground_state": {"method": "r²SCAN", "program": "dft", "energy_above_hull_meV_per_atom": 0, "magnetic_order": "none"}, "notes_on_the_results": {"notes": ["The conductivity isn't settled, since in displacements as large as thermal motion's at 600 K the cubic forces are 30.3% of the harmonic ones, and we trust force constants of the lattice at rest only up to 30%. Its phonons' widths are on average 7.8% of their frequencies. The fitted force constants give no imaginary phonon.", "The solution itself came to 3.67 W/(m K), as a mean over directions. That and the figures below may be far off, and count as no values. In our tests, crystals that were too anharmonic mostly came out at 0.4 to 0.9 times their measured conductivities, but CuI at 4 times. The force constants were fitted to the forces in 108 randomly displaced supercells, with Born charges found by perturbation theory with r²SCAN.", "By direction, the solution came to 3.35 W/(m K) in the plane of a and b, and 4.32 along c.", "The heat capacity is 3.46 MJ/(m³ K). In displacements as large as classical thermal motion's, the cubic forces are 30% of the harmonic ones. The strongest bonds set that figure, which says little of a loosely held atom. Over all the modes, most of which carry little heat, the phonons' widths are on average 7.8% of their frequencies. Four-phonon collisions make 21% of the scattering of those that carry the heat.", "Half of the heat is carried by phonons below 91 cm⁻¹, and nine tenths below 224, in a spectrum that reaches 522. Half is carried by free paths of over 4.7 nm, in modes that hold 3.4% of the heat capacity. Half is carried by phonons that are faster than 2.7 km/s, and half by those that live longer than 1.6 ps. These medians follow whichever modes still carry the heat, so more scattering can raise them.", "By frequency, in steps of 50 cm⁻¹ from zero, the shares of the heat are 23, 33, 20, 11, 5, 2 and 2%, with 3% above 350. By branch, counted from the lowest at each wavevector, the first 6 carry 27, 23, 10, 12, 5 and 3%, and the other 12 together 19%.", "These are the 8 modes with the largest shares of the heat on this mesh of 2,057 wavevectors, each with its number of equivalent wavevectors, its frequency, speed and lifetime, and their joint share: branch 1 at q = (1/11, 0, 0), ×4, 18 cm⁻¹, 2.7 km/s, 44 ps, 2.3%; branch 1 at q = (1/11, 0, 1/17), ×8, 23 cm⁻¹, 2.6 km/s, 24 ps, 2.0%; branch 1 at q = (2/11, 1/11, 0), ×8, 37 cm⁻¹, 4.8 km/s, 6.7 ps, 1.4%; branch 3 at q = (1/11, 0, 0), ×4, 33 cm⁻¹, 5.1 km/s, 7.6 ps, 1.4%; branch 2 at q = (1/11, 0, 1/17), ×8, 31 cm⁻¹, 3.6 km/s, 8.8 ps, 1.4%; branch 2 at q = (1/11, 0, 0), ×4, 27 cm⁻¹, 4.1 km/s, 11 ps, 1.3%; branch 2 at q = (1/11, 1/11, 1/17), ×8, 36 cm⁻¹, 3.3 km/s, 11 ps, 1.2%; branch 1 at q = (2/11, 1/11, 1/17), ×16, 37 cm⁻¹, 3.0 km/s, 6.6 ps, 1.1%. The modes nearest Γ also stand for the longer waves that the mesh misses, so their shares, and those of the lowest frequencies, depend on the mesh. The four-phonon rates are sampled at random, so the lifetime and share of a mode that is scattered mostly that way can be far off.", "It would be 26% higher without four-phonon scattering, the same with one isotope of each element, and 1% higher by relaxation times. Tunnelling between modes gives 15% of it, or 0.56 W/(m K), which is left out of the shares of the heat above. Our own correction for the longest sound waves, which phono3py's mesh samples poorly, gives 6% of the conductivity. In grains of 100 nm, whose walls scatter every phonon, it is 3.32 W/(m K), or 90% as much. Of the heat in those grains, tunnelling aside, half is carried below 98 cm⁻¹ and nine tenths below 236, and the lowest three branches carry 57%. With the bulk crystal's tunnelling, the conductivity within such a grain is 3.01 W/(m K) along a, 3.01 along b and 3.93 along c. Tunnelling isn't calculated again for the mean values without four-phonon scattering, with one isotope of each element and in grains, but is held at 0.56 W/(m K).", "By the fitted force constants, the lowest optical mode at Γ is 58 cm⁻¹, moving the atoms mostly perpendicular to c, with 100% of its kinetic energy on F; and the lowest mode of the waves that double the cell, at M, is 65 cm⁻¹, moving the atoms mostly perpendicular to c, with 82% of its kinetic energy on Zn and 18% on F.", "At 600 K its phonons are strongly damped. Heat then also shifts their frequencies, which is left out, and can change the value by a third or more.", "A separate calculation of its harmonic spectrum, by frozen waves, found no imaginary mode at its own wavevectors."]}, "run_times": {"this_property": ["Drawing of randomly displaced supercells: 1 s on 4 vCPUs (AMD EPYC).", "r²SCAN single point, 112 runs: from 5 s (18 atoms, 12 k-points) to 19 s (30 atoms, 18 k-points) on 4 vCPUs (AMD EPYC), summing to 20 min.", "r²SCAN DFPT permittivity and Born charges with their ground state (6 atoms, 128 k-points, further k-points of its own for the field's response): 12 s on 4 vCPUs (AMD EPYC).", "phono3py and FourPhonon, phonon Boltzmann transport with three-phonon scattering and randomly sampled four-phonon processes, after a fit of force constants to given forces (6 atoms, 2,057 three-phonon q-points): 3.6 min on 16 vCPUs (Intel Xeon).", "Together these used 2.3 vCPU-hours."]}}